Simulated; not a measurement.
{"formula": "Nb6Mo5Ga", "space_group": "Immm", "property": "Bader charges", "method": {"name": "r²SCAN, with Bader's analysis of the density", "program": "our DFT code", "known_error": "In our tests on over 100 crystals, our DFT code's and VASP's mean charges of an element differed by 0.01 e in the median, and by about 0.3 e at most, in perchlorates, where our DFT code's match a calculation with all the electrons."}, "notes": ["Sites are numbered by element in the order of the structure's list, and are given only where an element's atoms differ by 0.05 e or more.", "A Bader charge is not an oxidation state: in a salt it's usually smaller, and in an alloy it also counts how the atoms share the space.", "Our own script averages the atoms' charges, and gives any maximum of the density on a bond between two like atoms of a non-metal or metalloid to those atoms.", "Electrons between the atoms, as in an electride, count as an atom's unless the density has a maximum there."], "values": {"mean_charges_e": {"Nb": 0.61, "Mo": -0.6, "Ga": -0.69}, "charges_of_unlike_sites_e": {"Mo1": -0.67, "Mo2": -0.54, "Mo3": -0.62}, "mean_basin_volumes_Å3": {"Nb": 15.2, "Mo": 18.4, "Ga": 16.9}}, "structure": {"cell": {"a": 4.524, "b": 6.472, "c": 13.676}, "sites": [["Nb", "4g", 0, 0.2413, 0], ["Nb", "8l", 0, 0.253, 0.3317], ["Mo", "2b", 0, 0.5, 0.5], ["Mo", "4i", 0, 0, 0.1685], ["Mo", "4j", 0.5, 0, 0.3397], ["Ga", "2c", 0.5, 0.5, 0]], "relaxed_in": "r²SCAN", "starting_structure": "a calculated one from the Alexandria database"}, "ground_state": {"method": "r²SCAN", "program": "our DFT code", "energy_above_hull_meV_per_atom": 41, "magnetic_order": "none"}, "run_times": {"this_property": ["Our DFT code, r²SCAN single point with Bader charges (12 atoms, 480 k-points): 19 s on 16 vCPUs (AMD EPYC)."]}}